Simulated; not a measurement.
{"formula": "V4O7F5", "space_group": "P1", "property": "effective masses", "method": {"name": "r²SCAN+U without spin–orbit coupling or phonons, as the bare bands' conductivity masses, averaged over each edge's carriers at 300 K", "program": "The DFT code and BoltzTraP2 26.3.1"}, "notes": ["A carrier's mass is the harmonic mean over directions.", "The distance to the next band is the least at one k-point, among the states within 0.1 eV of the edge.", "The moments are held in their order, which a real crystal may have lost at 300 K. Another order, even of nearly the same energy, can halve or double a heavy mass.", "Values are capped at 50 mₑ. A heavier mass is only rough, and the interpolation's noise can make it far too light.", "These masses can depend strongly on the U, and with the same U two codes differed by a quarter in one of our tests. Real carriers in such a crystal may hop as small polarons, which are left out.", "The remaining notes are on the crystal's structure and ground state.", "r²SCAN+U can choose the wrong magnetic order, or give one to a crystal that really has none.", "A U can give moments to a compound with one d electron that really has none, as it does the metal SrVO₃, and VO₂, whose ions really pair."], "caution": "Some of these results are doubtful; see the notes after them.", "values": {"electron_mass_mₑ": 4.0, "electron_masses_by_direction_mₑ": {"at 22° from [01−1]": 1.7, "at 17° from the normal to the bc plane": 6.7, "at 18° from [011]": 38}, "electron_density_of_states_mass_mₑ": 6.3, "effective_density_of_conduction_states_at_300_K_per_cm3": 4e+20, "distance_to_the_next_conduction_band_of_its_spin_eV": 0.05, "hole_mass_mₑ": "over 50", "hole_masses_by_direction_mₑ": {"at 20° from [1−1−1]": "over 50", "at 30° from [1−11]": "over 50", "at 16° from [11−1]": "over 50"}, "hole_density_of_states_mass_mₑ": 25, "effective_density_of_valence_states_at_300_K_per_cm3": 3.1e+21, "distance_to_the_next_valence_band_of_its_spin_eV": 1.01}, "structure": {"cell": {"a": 5.091, "b": 5.256, "c": 8.729, "alpha": 73.72, "beta": 89.47, "gamma": 61.03}, "sites": [["V", "1a", 0, 0, 0], ["V", "1a", 0.1952, 0.4976, 0.7478], ["V", "1a", 0.5177, 0.9959, 0.5021], ["V", "1a", 0.771, 0.4743, 0.2517], ["O", "1a", 0.047, 0.6886, 0.873], ["O", "1a", 0.0916, 0.1857, 0.8403], ["O", "1a", 0.4696, 0.18, 0.6319], ["O", "1a", 0.5851, 0.1933, 0.3425], ["O", "1a", 0.9164, 0.6867, 0.1732], ["O", "1a", 0.9252, 0.6857, 0.5861], ["O", "1a", 0.9575, 0.1927, 0.1254], ["F", "1a", 0.0856, 0.1818, 0.4356], ["F", "1a", 0.4104, 0.6896, 0.0861], ["F", "1a", 0.4362, 0.6675, 0.6795], ["F", "1a", 0.5273, 0.6989, 0.3853], ["F", "1a", 0.5924, 0.1772, 0.9278]], "relaxed_in": "r²SCAN+U (U = 1 eV on V)", "starting_structure": "a calculated one from the Materials Project"}, "ground_state": {"method": "r²SCAN+U", "program": "dft", "energy_above_hull_meV_per_atom": 17, "magnetic_order": "antiferromagnetic"}, "notes_on_the_results": {"notes": ["Holes: 98 mₑ at 20° from [1−1−1], 170 at 30° from [1−11] and 1700 at 16° from [11−1], with a harmonic mean of 180. Their density-of-states mass, with all bands and valleys, is 25.1 mₑ. At the edge's own wavevector, the next band of its spin lies 1.07 eV lower. Among the states within 0.1 eV of the edge, that vertical distance falls to about 1.01 eV.", "The gap of these bands, 1.41 eV, is well under HSE06's, 2.83, but HSE06 can overstate the gaps of such compounds, so either may be the nearer.", "The magnetic cell is twice as large as the crystal's primitive cell. That folds the bands, so the next band can be the same one, brought from another wavevector.", "The remaining notes are on the crystal's structure and ground state.", "Another structure of this formula, one from the Materials Project in space group P1 too but with its atoms arranged differently, lies 6 meV per atom below the crystal."], "on_the_method": {"known_error": "We have no test on magnets or on bands as narrow as its electrons' and holes', whose masses depend strongly on the functional and the U, and whose real carriers often hop as small polarons."}}, "run_times": {"this_property": ["r²SCAN+U single point with band energies, 6 runs (32 atoms, 112 k-points, spin-polarised): from 46 s (bands at 1 k-point) to 4.7 min (bands at 320 k-points) on 16 vCPUs (AMD EPYC), summing to 16 min.", "BoltzTraP2, band interpolation and Boltzmann transport (32 atoms, 12 bands, 572 irreducible k-points): 7 s on 4 vCPUs (AMD EPYC).", "Together these used 4.4 vCPU-hours."]}}